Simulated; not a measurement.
{"formula": "CoTe2I", "space_group": "P-1", "property": "band gap", "method": {"name": "HSE06, without phonons or spin–orbit coupling", "program": "dft", "known_error": "In our tests HSE06 closed several narrow gaps, of up to 0.3 eV, and an optical one of 0.75 eV. A zero can also be false where the real crystal has a lower symmetry."}, "notes": ["The calculation keeps the crystal's symmetry, so it could miss a gap that needs orbitals or charges to order, or atoms to pair."], "caution": "The crystal's structure or ground state is in some doubt; see the notes after the results.", "structure": {"cell": {"a": 3.843, "b": 6.724, "c": 8.603, "alpha": 80.4, "beta": 84.17, "gamma": 72.86}, "sites": [["Co", "2i", 0.1898, 0.1865, 0.3449], ["Te", "2i", 0.1766, 0.0787, 0.6376], ["Te", "2i", 0.4455, 0.5513, 0.6564], ["I", "2i", 0.2354, 0.2409, 0.039]], "relaxed_in": "r²SCAN+rVV10", "starting_structure": "a calculated one from the Alexandria database"}, "values": {"band_gap_eV": 0.0, "band_gap_with_spin_orbit_eV": null}, "ground_state": {"method": "r²SCAN+rVV10", "program": "dft", "energy_above_hull_meV_per_atom": 52, "band_gap_eV": 0.0, "band_gap_with_spin_orbit_eV": 0.0, "magnetic_order": "none"}, "notes_on_the_results": {"notes": ["HSE06 with spin–orbit coupling wasn't run, since so plain a metal would have no gap with it either.", "The remaining notes are on the crystal's structure and ground state.", "The crystal's relaxation moved far from the starting structure."]}, "run_times": {"this_property": ["HSE06 single point with band energies (8 atoms, 84 k-points, bands at 8 k-points): 26 s on 16 vCPUs (AMD EPYC).", "HSE06 single point (8 atoms, 84 k-points): 17 s on 16 vCPUs (AMD EPYC).", "Together these used 11 vCPU-minutes."]}}